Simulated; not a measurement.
{"formula": "LaCuTe2", "space_group": "P2_1/c", "property": "relaxed structure and formation energy", "method": {"name": "r²SCAN+rVV10", "program": "dft"}, "notes": ["A learned potential took the relaxation's first steps, and DFT finished it. No distortion of lower symmetry was looked for, except any that an order of spins or orbitals brings, so the crystal may be unstable against one.", "The values with spin–orbit coupling rest on a further run, with no atom moved. All the others leave it out.", "The hull is built from a list of measured and predicted phases of these elements, in the same method. Most of those were relaxed by a learned potential and then loosely by DFT, which in a few left the potential's cell as it was.", "In our tests the cohesive energies of 22 transition metals missed by 0.4 eV per atom on average, and a compound carries its elements' errors in proportion.", "A label such as Te1 counts that element's sites, in the structure's order.", "The formation energy is relative to double hcp La, fcc Cu and trigonal Te.", "r²SCAN+rVV10 puts Cu's and Ag's filled d levels too high, so such a compound's gap is typically 0.6 to 1.1 eV too narrow, and can close.", "With spin–orbit coupling a gap in r²SCAN+rVV10 is usually too narrow, so it needn't be nearer the real one than the gap without."], "values": {"formation_energy_eV_per_atom": -1.186, "energy_above_hull_meV_per_atom": 45, "cohesive_energy_eV_per_atom": 4.53, "band_gap_eV": 0.85, "gap_is_direct": true, "least_direct_gap_eV": 0.85, "density_g_per_cm3": 6.85, "volume_Å3_per_atom": 27.74, "magnetic_order": "none", "formation_energy_with_spin_orbit_eV_per_atom": -1.179, "band_gap_with_spin_orbit_eV": 0.66, "least_direct_gap_with_spin_orbit_eV": 0.66, "dimensions_of_bonding": 3, "is_polar": false, "nearest_neighbours_Å": {"Cu–Te": 2.63, "La–Te": 3.17}, "neighbours": {"La": "7 Te at 3.17 to 3.46 Å and 1 Cu at 3.52 Å", "Cu": "4 Te at 2.63 to 2.74 Å, 1 Cu at 2.67 Å and 1 La at 3.52 Å [CuTe₄ tetrahedron, angles 101 to 121°]", "Te1": "1 Cu at 2.63 Å and 4 La at 3.17 to 3.27 Å", "Te2": "3 Cu (1 at 2.65, 1 at 2.67 and 1 at 2.74 Å) and 3 La (1 at 3.22, 1 at 3.23 and 1 at 3.46 Å)"}, "lowest_mixture_of_other_formulas": [{"formula": "LaTe2", "space_group": "P4bm", "share_of_atoms": 0.75, "formation_energy_eV_per_atom": -1.642, "structure_is_from": "the Materials Project"}, {"formula": "Cu", "share_of_atoms": 0.25}], "energy_above_that_mixture_meV_per_atom": 45}, "structure": {"cell": {"a": 7.184, "b": 8.088, "c": 7.677, "beta": 95.73}, "sites": [["La", "4e", 0.1916, 0.0487, 0.3021], ["Cu", "4e", 0.443, 0.6519, 0.4516], ["Te", "4e", 0.0934, 0.7192, 0.4971], ["Te", "4e", 0.399, 0.11, 0.724]], "relaxed_in": "r²SCAN+rVV10", "before_relaxation": {"source": "a calculated one from the Alexandria database", "space_group": "P2_1/c", "cell": {"a": 7.23, "b": 8.13, "c": 7.735, "beta": 95.56}, "sites": [["La", "4e", 0.1932, 0.0472, 0.301], ["Cu", "4e", 0.4423, 0.6549, 0.4531], ["Te", "4e", 0.0905, 0.7197, 0.4968], ["Te", "4e", 0.3974, 0.1096, 0.7232]]}}, "notes_on_the_results": {"notes": ["Through its 7 Te, La shares edges with 7 La and 4 Cu, and corners with 4 La and 5 Cu. Through its 4 Te, Cu shares edges with 4 La and 1 Cu, and corners with 5 La and 4 Cu (Cu–Te–Cu 103 to 148°).", "Learned potentials relaxed some other structures of this formula and put them higher, and DFT didn't calculate them, so one may still be lower. The nearest is in space group P2/m, and is estimated to lie about 55 meV per atom higher.", "The relaxed crystal is itself among the listed phases, one built by analogy with a form of LaCuSe₂.", "No moments survive from a start with parallel spins.", "The band gap is direct, at Γ."], "on_the_method": {"known_error": "On compounds with a large volume per atom in our tests, it missed measured formation enthalpies by 0.06 eV per atom and volumes by 1.7% on average. Its competing phases and elements may have used any of our builds. Put on one zero, their energies agreed within 0.13 meV per atom in nine of ten, but about one magnetic run in fifty ended in another state."}}, "run_times": {"relaxation_and_ground_state": ["The learned potential PET-MAD, first guess at the structure, which DFT may not use (16 atoms): 9 s on 4 vCPUs (AMD EPYC).", "r²SCAN+rVV10 single point, 3 runs (16 atoms): from 11 s (3×3×3 k-mesh, spin-polarised) to 19 s (128 k-points) on 16 vCPUs (AMD EPYC), summing to 41 s.", "r²SCAN+rVV10 single point (16 atoms, 36 k-points): 19 s on 4 vCPUs (AMD EPYC).", "r²SCAN+rVV10 relaxation (16 atoms, 48 k-points, 6 steps): 20 s on 16 vCPUs (AMD EPYC).", "r²SCAN+rVV10 single point with band energies, 2 runs (16 atoms, 60 k-points): 10 s (bands at 5 k-points) and 27 s (bands at 123 k-points) on 16 vCPUs (AMD EPYC).", "r²SCAN+rVV10+SOC single point with band energies, 2 runs (16 atoms, 36 k-points): 30 s (with a search for the band edges over many further k-points) and 35 s (bands at 13 k-points) on 16 vCPUs (AMD EPYC).", "Together these used 45 vCPU-minutes."]}}